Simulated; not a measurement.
{"material": "amorphous Zr₆₆Hf₃₄ oxide", "nominal_atomic_percent": {"Hf": 11.33, "O": 66.67, "Zr": 22.0}, "how_its_cells_were_made": "The learned potential PET-MAD-S 1.6 cooled 6 melts of about 100 atoms (starting temperature 4300 to 4500 K) at 94 to 99 K/ps, with its pressure corrected to DFT's, to 45% of their starting temperature, and then to 300 K in a few ps. VASP, in r²SCAN+rVV10 without spin, then relaxed each glass's atoms and volume at 0 K. Springs kept the hot anions from pairing. So fast a quench leaves more disorder than a real glass has, and the composition may really crystallise or unmix.", "cell": "Number 6 of 6. One cell's values scatter about the glass's.", "atoms_in_the_cell": {"Hf": 11, "O": 66, "Zr": 22}, "structure": {"method": "A learned potential's quench, last relaxed in r²SCAN+rVV10 by our DFT code.", "cubic_cell_side_angstrom": 10.595, "positions_angstrom": {"Hf": [[9.71, 8.09, 9.15], [7.33, 3.68, 5.0], [3.89, 7.77, 7.49], [10.57, 10.44, 3.43], [7.17, 2.28, 7.98], [1.61, 2.95, 9.78], [4.84, 1.37, 3.13], [10.5, 2.91, 2.17], [5.02, 6.6, 10.57], [10.1, 1.37, 6.93], [5.55, 6.72, 4.53]], "O": [[8.74, 7.72, 1.64], [10.23, 8.54, 4.54], [6.44, 6.9, 1.35], [2.93, 9.86, 7.59], [8.5, 6.4, 9.26], [1.71, 3.42, 1.18], [5.95, 10.22, 3.62], [3.08, 4.27, 9.41], [2.62, 9.55, 0.19], [8.48, 10.0, 3.22], [9.53, 7.73, 7.12], [4.22, 8.03, 3.63], [8.13, 4.01, 8.49], [5.28, 10.22, 8.96], [2.65, 7.97, 5.78], [5.89, 7.49, 8.5], [3.97, 1.06, 5.18], [8.27, 2.29, 6.17], [10.05, 2.73, 0.03], [4.54, 6.22, 6.21], [3.55, 2.89, 3.29], [8.56, 5.17, 5.99], [0.51, 2.93, 6.03], [1.35, 4.29, 3.79], [3.04, 1.16, 9.66], [6.13, 4.01, 6.67], [0.61, 6.26, 5.7], [4.74, 4.69, 1.1], [3.59, 7.52, 9.41], [1.15, 8.03, 8.45], [6.89, 7.03, 6.25], [8.08, 9.25, 9.06], [1.64, 10.14, 4.91], [2.67, 5.99, 7.58], [9.08, 3.51, 3.7], [7.22, 10.34, 0.77], [3.5, 10.39, 2.72], [4.89, 8.71, 0.99], [7.25, 2.03, 10.08], [3.04, 2.41, 7.19], [0.98, 1.71, 3.45], [9.79, 1.04, 1.79], [5.61, 5.11, 9.18], [0.56, 4.65, 9.19], [5.19, 2.56, 8.63], [9.46, 6.16, 3.68], [5.03, 1.72, 1.13], [6.51, 2.13, 4.03], [0.93, 8.98, 2.23], [7.46, 4.39, 0.71], [9.68, 0.6, 5.09], [6.64, 5.11, 3.77], [9.84, 5.03, 1.49], [8.77, 1.12, 8.4], [7.84, 9.37, 5.93], [0.79, 1.58, 8.59], [4.09, 5.51, 3.72], [6.27, 0.72, 6.87], [3.05, 4.2, 5.7], [7.22, 7.59, 3.76], [10.36, 9.87, 10.11], [4.99, 9.05, 6.26], [0.19, 10.13, 7.37], [3.05, 6.46, 0.84], [1.89, 6.66, 2.99], [0.3, 6.99, 0.04]], "Zr": [[2.92, 8.43, 1.92], [1.91, 6.28, 9.5], [2.54, 6.02, 5.07], [7.14, 5.76, 7.83], [2.31, 2.47, 4.93], [10.58, 7.12, 2.14], [9.29, 4.59, 10.09], [6.98, 8.93, 2.13], [7.61, 0.36, 4.78], [1.53, 10.26, 9.12], [4.02, 4.24, 7.53], [0.74, 8.6, 6.25], [6.73, 9.23, 7.62], [8.79, 0.64, 10.51], [7.87, 5.76, 2.24], [5.79, 3.36, 10.56], [3.62, 9.65, 4.78], [8.69, 7.38, 5.26], [3.02, 4.74, 2.24], [4.47, 10.55, 0.13], [4.26, 0.86, 7.53], [10.32, 4.57, 5.06]]}}, "density": {"method": "The volume that VASP's r²SCAN+rVV10 gave after the learned potential's quench.", "known_error": "It was 4% from the measured density (root mean square) in 45 oxide glasses and dense films.", "g_per_cm3": 7.02}, "thermal_conductivity": {"method": "Calculated by the harmonic theory of Allen and Feldman, in r²SCAN+rVV10 without spin, by our plane-wave PAW DFT code. That relaxed the cell's atoms again at its volume, to 0.003 eV/Å, and found its force constants by perturbation theory, at 500 eV and Γ. They were interpolated to 4×4×4 wavevectors, with the long-ranged forces of the Born charges. A mode's diffusivity sums its couplings to the others by the heat flux, and we gave that sum's delta function a Gaussian's standard deviation of 1.1 meV, which is four spacings of the lower half of the modes. The modes have Bose–Einstein statistics, and the structure is frozen at every temperature. Anharmonicity, the long free paths of sound waves, any electrons' heat and a film's interfaces are left out.", "known_error": "It usually reads low, and it failed its check on films. For about 55 bulk oxide glasses at room temperature, it gave a median 0.8 of the measured value, and 0.65 to 1.1 for eight in ten. About a quarter of those were measured as diffusivities, which we multiplied by our own heat capacities. For 19 oxide and nitride films the median was 0.8 too, but that range was 0.5 to 1.6, and it predicted the changes between one laboratory's films no better than assuming none. In–Zn and In–Ga–Zn oxides read 0.45 to 0.75, and no oxide of Hf or Zr could be checked. Other temperatures are nearly unchecked, and the cold values can be much lower still, as Si₃N₄'s was at 100 K.", "cautions": ["Some of these results are doubtful; see the notes after them."], "at_300_k_w_per_m_k": 1.0, "along_x_y_and_z_at_300_k_w_per_m_k": [1.02, 1.03, 0.95], "by_temperature_w_per_m_k": {"100 K": 0.482, "150 K": 0.682, "200 K": 0.827, "250 K": 0.929, "300 K": 1.0, "400 K": 1.09, "500 K": 1.14, "600 K": 1.16}, "notes_on_the_results": {"cautions": ["In this cell, the Bragg reflections are near or over our limit for a glass, so there may be some crystalline order.", "In this cell, some interpolated modes away from Γ are imaginary, and are left out."]}}, "dielectric_response": {"method": "Perturbation theory in r²SCAN+rVV10 by our DFT code, on a shifted 2×2×2 mesh, with the ions' part from the harmonic modes at Γ. One soft mode can dominate that part in a cell.", "known_error": "These weren't themselves checked against measurements. In 356 oxide cells both constants were a median 2% above those of a method in VASP, whose static constant erred by about 25% against measured oxides. That one was 1.6 to 1.8 times too high for five of nine films with much La or Zr, and only 0.4 to 0.6 of the four highest measured constants, those of Nb₂O₅, SrTa₂O₆, LaLuO₃ and a bismuth borate.", "electronic_dielectric_constant": 4.78, "static_dielectric_constant": 25.9, "mean_born_charges_e": {"Hf": 5.11, "O": -2.59, "Zr": 5.21}}, "run_times": ["r²SCAN+rVV10 relaxation, perturbation theory with a field and Allen–Feldman sums in our DFT code (99 atoms): 556 s on 16 vCPUs (AMD EPYC)."]}